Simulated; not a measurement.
{"formula": "IrSb2", "space_group": "P2_1/c", "property": "point defect", "of": {"defect": "C on Sb's site", "site": ["Sb", "4e", 0.1555, 0.6372, 0.3225]}, "method": {"name": "r²SCAN supercell at one k-point, searched from several starting structures in PBEsol, corrected for its size, and set against HSE06's band edges", "program": "VASP 6.6.1, with our DFT code for the band edges and the permittivity, and pydefect 0.10.1 for the correction", "known_error": "Twenty-four acceptors' levels were 0.26 eV from measured ones on average, and mostly too deep; formation energies were 0.5 eV off for Schottky and Frenkel pairs, nearly all in halides, and a like calculation of neutral oxygen vacancies was 0.8 eV off."}, "notes": ["Only the nearest neighbours are listed, so longer bonds may be left out."], "caution": "Some of these results are doubtful; see the notes after them.", "values": {"host_band_gap_eV": 0.76, "stable_charges": [1, 0], "transition_levels": [{"charges": "+1/0", "above_valence_band_eV": 0.44, "below_conduction_band_eV": 0.32}], "formation_energy_with_fermi_level_at_valence_band_top_eV": {"+1": 3.54, "0": 3.98}, "formation_energy_with_fermi_level_in_mid_gap_eV": 3.92, "growth_for_these_energies": {"favours_the_defect": "most", "chemical_potentials_from_elements_at_0_K_eV": {"C": 0.0, "Sb": -0.65}, "in_equilibrium_with": ["elemental C", "elemental Ir"]}, "unpaired_electrons": {"+1": 0, "0": 1}}, "structure": {"cell": {"a": 6.647, "b": 6.594, "c": 6.746, "beta": 114.76}, "sites": [["Ir", "4e", 0.2287, 0.0007, 0.21], ["Sb", "4e", 0.1555, 0.6372, 0.3225], ["Sb", "4e", 0.3505, 0.1338, 0.6223]], "relaxed_in": "r²SCAN", "starting_structure": "a calculated one from the Materials Project"}, "ground_state": {"method": "r²SCAN", "program": "our DFT code", "energy_above_hull_meV_per_atom": 0, "magnetic_order": "none"}, "notes_on_the_results": {"notes": ["Charges from +1 to −1 were calculated, in a supercell of 48 atoms whose images lie 9.8 Å apart. There, at one mean-value k-point, away from Γ, VASP relaxed ten defect structures with PBEsol, and then, with r²SCAN, the best at each charge that the defect held. A relaxation stops, often at its first step in the second functional, once it is predicted to gain under 4 meV more in the first or 8 meV in the second, and that gain is counted. One that runs out of steps may have up to 50 meV left. The size correction (after Kumagai and Oba) uses a static permittivity of 29 to 31 by axis. Of two sites it is on the one that is lowest at a charge of −1, by 0.18 eV in PBEsol. Its other charges were started only there, and on another site its levels may differ.", "Aligned by the mean electrostatic potential, HSE06's valence-band top lies 0.16 eV below r²SCAN's, and its conduction-band bottom 0.04 eV above r²SCAN's, whose gap is 0.55 eV with the supercell's settings. These values leave out spin–orbit coupling, which widens the ground state's gap by 0.04 eV. Unless it is said below, a deep level stays put while those edges move, so its depth changes by that edge's shift.", "At a charge of 0, with one unpaired electron and 34% of the atoms' spin on one Sb, it has 3 Ir at 2.05 to 2.11 Å, where Sb had 3 Ir at 2.62 Å and 1 Sb at 2.86 Å (of which 1 Sb is now 3.52 Å away), and lies 0.6 Å off the site. At a charge of +1, it has 3 Ir at 2.04 to 2.10 Å, where Sb had 3 Ir at 2.62 Å and 1 Sb at 2.86 Å (of which 1 Sb is now 3.74 Å away), and lies 0.7 Å off the site.", "These further numbers aren't settled. A state at a charge of −1 isn't counted, since a carrier is too loosely held for this method to be trusted on its energy. If it is counted, then by r²SCAN's own states, at +1, 0 and −1, (0/−1) lies 0.02 eV below the conduction-band bottom. A carrier in a wide orbital is counted from its band edge there, and moves with it from r²SCAN to HSE06. The energy of so spread an electron depends on the cell. At its one k-point, the perfect crystal's lowest empty level lies 0.11 eV above the conduction-band bottom.", "The remaining notes are on the crystal's structure and ground state.", "An estimate puts this formula's other structure higher. It rests on a stored DFT result in ABINIT's r²SCAN, shifted by a fit to the scale of our DFT code's r²SCAN. Only the shift depends on a structure that a learned potential relaxed.", "Without spin–orbit coupling, a narrow gap in r²SCAN of a compound of Sb, Te, Hg or Tl can be too wide as well as too narrow."]}, "run_times": {"this_property": ["Our DFT code, r²SCAN single point (12 atoms, 32 k-points): 9 s on 4 vCPUs (AMD EPYC).", "Our DFT code, HSE06 single point with band energies (12 atoms, 64 k-points, bands at 8 k-points): 5.0 min on 16 vCPUs (AMD EPYC).", "Our DFT code, r²SCAN single point with band energies (12 atoms, 72 k-points, bands at 4 k-points): 14 s on 4 vCPUs (AMD EPYC).", "Our DFT code, r²SCAN DFPT Γ-point phonons, permittivity and Born charges with their ground state (12 atoms, 96 k-points, 288-point k-mesh for the density and further k-points of its own for the field's response): 4.4 min on 16 vCPUs (AMD EPYC).", "pydefect, finite-size charge corrections, 9 runs: 2 to 3 s each on 4 vCPUs, summing to 21 s.", "Its runs, timed or not, include those on the perfect crystal, and any on an element, but not those behind its hull of competing phases."]}}